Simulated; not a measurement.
{"what": "The passage of one Pd atom through monolayer 1H-MoS₂ with three empty S columns about one ring.", "series": ["Metals through monolayer 1H-MoS₂ with three empty S columns about one ring (the metal changes)", "Pd through openings in monolayer 1H-MoS₂ (the opening changes)"], "method": "Plane-wave PAW DFT in our DFT code, with a smooth cutoff about 450 eV, Gaussian smearing of 0.01 eV, a dipole correction and a search for lower electronic states at each minimum and top. Structures, and every value that names no other method, are from r²SCAN+rVV10 on Γ alone, at its own lattice constant. The values of HSE06+rVV10, rev-vdW-DF2, RPBE are single points at those structures, and not their own minima or saddles. HSE06's rVV10 has our DFT code's own fitted damping. RPBE has no dispersion. Each value under energies includes the change that r²SCAN+rVV10 gave on a Γ-centred 3×3 k-mesh. The periodic cell is neutral, with one guest, and the sheet free-standing, with no substrate, metal film or field. Energies are static, with no zero-point or thermal terms, and with collinear spin and no spin–orbit coupling.", "search": "The learned potential PET-MAD-S 1.6 proposed the structures: it dropped the atom on up to ten spots of each face (or of one, where they're alike) and put it at 16 random places in the sheet, all within 2.4 Å of the defect's middle, and relaxed 9 ways through, of which 2 had their minima relaxed in DFT. The minima and tops given here were then relaxed in r²SCAN+rVV10, with every atom free and the cell fixed, the tops by a climbing elastic band. The atom was also dropped into the widest channel in r²SCAN+rVV10 itself. The path is the lowest over all those hops, which may be joined through copies by symmetry. Hops that looked far lower than the highest weren't climbed. No path was tried on which the atom stays behind in place of one of the sheet's, so a lower route may exist.", "lab_check": "The barriers are unchecked, as we found no measured one for a metal's passage through a known opening. Against related measurements, mostly on supported sheets or bulk crystals, r²SCAN+rVV10 missed two of our marks. Taking a top under the free atom's energy plus 0.3 eV as passable, it gave 4 of 5 reported outcomes (3 of them inferred with DFT's help), but not the only one that was blocked, Au at bilayer silica. For K on graphene it gave a binding 46% (0.46 eV) stronger, and a height just over 7% lower, than those on graphite, against marks of 25% and 7%. It met our marks on 6 bond lengths in graphene's holes (1.2% off on average; 4 are EXAFS fits of N-doped carbon powders) and on adatoms' sites and magnetism (5 of 6 right, but not Co's site).", "known_errors": "The search can miss a lower path or minimum. A second one, with other random starts and twice the effort, moved 5 of 58 random cases' barriers by over 0.1 eV: one down by 0.4 eV (53%), and four up by 8 to 14%. Another learned potential led DFT to a barrier over 0.1 eV lower in 2 of 27 (by 4 to 5%), and to such a deeper minimum in 1 of 28 (by 7% of its binding). Cells about twice as large moved 10 barriers by 0.05 eV on average (1.5% of their mean, but 45% of the smallest), and their binding energies by up to 7%, though the cases that depend most on the k-mesh weren't among them. In 4 cases VASP, on the same structures, differed by up to 0.02 eV in the barrier (at most 8%) and up to 0.13 eV in the binding energy (29% of that one).", "definitions": "A minimum counts if the guest has pulled none of the sheet's atoms from its place and lies within 3.2 Å of the defect's axis, or else only where no other was found. A landing is the lowest such one that an atom dropped from that side relaxed into, which can lie within the sheet, or at which the proposed paths stopped at over 2.1 Å from the middle on that side, if the way from there has the same top. A barrier is the path's top over that landing, so it leaves out the energy to get away again afterwards. The binding energy is the free atom's and the empty sheet's, less that of the deepest minimum that counts, which needn't lie on the path. A height is over the sheet's middle plane, as that lies about the atom. The solid metal is fcc Pd.", "empty_sheet": {"cell": "Mo27S48", "unstrained_lattice_constant_A": 3.172, "faces_are_alike": true, "widest_straight_channel_radius_to_the_nuclei_A": 1.84, "cell_moment_muB": {"r²SCAN+rVV10": 2.0, "HSE06+rVV10": 2.0, "rev-vdW-DF2": 0.0, "RPBE": 2.0}, "highest_filled_and_lowest_empty_level_from_the_upper_vacuum_eV": {"r²SCAN+rVV10": [-5.76, -5.4], "HSE06+rVV10": [-6.04, -5.14]}, "about": "This is the lowest form that was found from starts near the plain cut. One whose atoms have hopped to other sites could be lower.", "largest_move_as_the_opening_relaxed_A": 0.34}, "free_atom_moment_muB": {"r²SCAN+rVV10": 0.0, "HSE06+rVV10": 0.0, "rev-vdW-DF2": 0.0, "RPBE": 0.0}, "outcome": "In r²SCAN+rVV10 the cell's moment is 0 μB at the upper landing and 2 at the top, so the barrier assumes that the spin changes freely on the way. In r²SCAN+rVV10 the opening holds the atom 2.1 eV more tightly than the perfect sheet does, so getting away costs more than passing.", "energies": {"barrier_from_above_eV": {"r²SCAN+rVV10": 1.47, "HSE06+rVV10": 0.98, "rev-vdW-DF2": 1.65, "RPBE": 2.01}, "binding_energy_eV": {"r²SCAN+rVV10": 4.74, "HSE06+rVV10": 4.03, "rev-vdW-DF2": 4.64, "RPBE": 3.65}, "top_over_the_free_atom_eV": {"r²SCAN+rVV10": -3.27, "HSE06+rVV10": -3.05, "rev-vdW-DF2": -2.99, "RPBE": -1.64}, "deepest_minimum_over_the_solid_metal_eV": {"r²SCAN+rVV10": -0.3}, "top_over_the_solid_metal_eV": {"r²SCAN+rVV10": 1.17}, "deepest_minimum_over_an_adatom_on_the_perfect_sheet_eV": {"r²SCAN+rVV10": -2.09, "HSE06+rVV10": -1.87, "rev-vdW-DF2": -2.29, "RPBE": -2.12}, "top_over_an_adatom_on_the_perfect_sheet_eV": {"r²SCAN+rVV10": -0.62, "HSE06+rVV10": -0.89, "rev-vdW-DF2": -0.65, "RPBE": -0.11}}, "agreement": {"barrier_from_above": "The 4 functionals span 1.03 eV (70% of r²SCAN+rVV10's value), and agree on the sign.", "binding_energy": "The 4 functionals span 1.09 eV (23% of r²SCAN+rVV10's value), and agree on the sign.", "top_over_the_free_atom": "The 4 functionals span 1.63 eV (50% of r²SCAN+rVV10's value), and agree on the sign."}, "rates": {"about": "log₁₀ of the passages a second of an atom at the upper landing, by Arrhenius's law with an assumed, and not calculated, attempt frequency of 10¹³ per second. It leaves out getting away on the far side, and the atom's leaving by easier ways.", "at_100_C": {"r²SCAN+rVV10": -6.9, "HSE06+rVV10": -0.2, "rev-vdW-DF2": -9.3, "RPBE": -14.1, "spread_in_decades": 13.9}, "at_400_C": {"r²SCAN+rVV10": 2.0, "HSE06+rVV10": 5.7, "rev-vdW-DF2": 0.6, "RPBE": -2.0, "spread_in_decades": 7.7}}, "landing_from_above": {"height_A": 1.73, "nearest_neighbours_A": {"Mo": [2.58, 2.59, 2.74]}, "guest_hirshfeld_moment_muB": 0.01, "guest_bader_charge_e": -0.31, "sheet_bonds_opened": ["Mo–Mo from 2.84 to 3.46 Å"], "largest_move_of_a_sheet_atom_A": 0.56, "cell_moment_muB": {"r²SCAN+rVV10": 0.0, "HSE06+rVV10": 0.0, "rev-vdW-DF2": 0.0, "RPBE": 0.0}, "highest_filled_and_lowest_empty_level_from_the_upper_vacuum_eV": {"r²SCAN+rVV10": [-5.71, -5.37], "HSE06+rVV10": [-6.04, -5.31]}}, "top_of_the_path": {"height_A": 0.0, "nearest_neighbours_A": {"Mo": [2.42, 2.47, 2.51, 3.07]}, "guest_hirshfeld_moment_muB": 0.08, "guest_bader_charge_e": -0.72, "sheet_bonds_made": ["Mo–S from 3.82 to 2.61 Å", "Mo–S from 3.82 to 2.61 Å"], "largest_move_of_a_sheet_atom_A": 1.13, "cell_moment_muB": {"r²SCAN+rVV10": 2.0, "HSE06+rVV10": 2.0, "rev-vdW-DF2": 2.0, "RPBE": 2.0}, "highest_filled_and_lowest_empty_level_from_the_upper_vacuum_eV": {"r²SCAN+rVV10": [-5.82, -5.39], "HSE06+rVV10": [-6.08, -5.39]}, "energy_of_bending_the_sheet_alone_eV": 2.46}, "path": {"about": "From above to below, in r²SCAN+rVV10, without the finer mesh. Energies count from the landing from above, and the images' include the smearing's entropy.", "steps": [{"minimum_eV": 0.0, "height_A": 1.73, "nearest_neighbours_A": {"Mo": [2.58, 2.59, 2.74]}}, {"hop": "climbed", "top_eV": 0.48, "images_height_A": [1.73, 1.76, 1.92, 1.97, 1.86, 1.72], "images_eV": [0.0, 0.02, 0.37, 0.48, 0.21, 0.01], "images_cell_moment_muB": [0.0, 0.0, 0.0, 2.0, 0.0, 0.0]}, {"minimum_eV": 0.01, "height_A": 1.72, "nearest_neighbours_A": {"Mo": [2.59, 2.59, 2.73]}}, {"hop": "climbed", "top_eV": 1.38, "images_height_A": [1.72, 1.46, 1.12, 0.74, 0.0, -1.01, -1.31, -1.72], "images_eV": [0.01, 0.45, 1.28, 1.34, 1.38, 1.36, 0.9, 0.01], "images_cell_moment_muB": [0.0, 0.0, 2.0, 2.0, 2.0, 2.0, 2.0, 0.0]}, {"minimum_eV": 0.01, "height_A": -1.72, "nearest_neighbours_A": {"Mo": [2.59, 2.59, 2.73]}}, {"hop": "a copy of another by symmetry", "top_eV": 0.48, "images_height_A": [-1.72, -1.86, -1.97, -1.92, -1.76, -1.73], "images_eV": [0.01, 0.21, 0.48, 0.37, 0.02, 0.0], "images_cell_moment_muB": [0.0, 0.0, 2.0, 0.0, 0.0, 0.0]}, {"minimum_eV": 0.0, "height_A": -1.73, "nearest_neighbours_A": {"Mo": [2.58, 2.59, 2.74]}}], "crosses_this_far_from_the_axis_A": 1.3, "higher_paths_tops_eV": [1.5]}, "structures": {"about": "Cartesian positions in Å, from r²SCAN+rVV10, of the guest and of 24 of the sheet's atoms about its way.", "cell": [[14.276, 8.242, 0.0], [-14.276, 8.242, 0.0], [0.0, 0.0, 17.0]], "empty": ["Mo 4.66 -0.88 0.00", "Mo 3.05 1.74 0.00", "S -3.13 3.54 1.55", "S -3.13 3.54 -1.55", "Mo 0.00 1.65 0.00", "S 0.00 3.32 1.59", "S 0.00 3.32 -1.59", "Mo -3.07 -3.56 0.00", "S -1.51 -4.49 1.54", "S -1.51 -4.49 -1.54", "Mo 0.00 -3.51 0.00", "S 1.51 -4.49 1.54", "S 1.51 -4.49 -1.54", "Mo -1.57 -0.68 0.00", "Mo 3.07 -3.56 0.00", "Mo 1.57 -0.68 0.00", "S 2.95 -1.66 1.58", "S 2.95 -1.66 -1.58", "Mo -4.66 -0.88 0.00", "S -2.95 -1.66 1.58", "S -2.95 -1.66 -1.58", "S -4.67 0.93 1.55", "S -4.67 0.93 -1.55", "Mo -3.05 1.74 0.00"], "landing_from_above": ["Pd -1.21 0.74 1.71", "Mo 4.58 -0.85 0.03", "Mo 2.99 1.86 -0.01", "S -3.11 3.58 1.56", "S -3.14 3.58 -1.54", "Mo 0.37 1.71 -0.11", "S 0.09 3.37 1.52", "S 0.07 3.44 -1.63", "Mo -3.10 -3.63 -0.02", "S -1.55 -4.54 1.55", "S -1.53 -4.54 -1.56", "Mo -0.05 -3.55 0.01", "S 1.49 -4.50 1.57", "S 1.50 -4.49 -1.54", "Mo -1.25 -1.14 -0.05", "Mo 3.03 -3.56 0.03", "Mo 1.28 -0.91 0.03", "S 2.85 -1.67 1.60", "S 2.84 -1.67 -1.54", "Mo -4.61 -0.88 0.00", "S -2.87 -1.75 1.55", "S -2.90 -1.74 -1.61", "S -4.65 0.91 1.56", "S -4.67 0.93 -1.54", "Mo -3.09 1.79 0.02"], "top_of_the_path": ["Pd -0.41 -1.25 0.00", "Mo 4.83 -0.93 0.00", "Mo 3.25 1.58 0.00", "S -3.12 3.81 1.65", "S -3.12 3.81 -1.65", "Mo -0.43 1.82 0.00", "S -0.06 3.48 1.56", "S -0.06 3.48 -1.56", "Mo -3.11 -3.67 0.00", "S -1.52 -4.53 1.57", "S -1.52 -4.53 -1.57", "Mo 0.07 -3.72 0.00", "S 1.61 -4.54 1.58", "S 1.61 -4.54 -1.58", "Mo -2.61 -0.23 0.00", "Mo 3.12 -3.59 0.00", "Mo 1.91 -0.42 0.00", "S 3.07 -1.64 1.57", "S 3.07 -1.64 -1.57", "Mo -4.97 -1.13 0.00", "S -3.24 -1.85 1.59", "S -3.24 -1.85 -1.59", "S -4.46 0.84 1.49", "S -4.46 0.84 -1.49", "Mo -3.00 2.20 0.00"]}, "run_times": ["relaxation with r²SCAN+rVV10 in our DFT code (3 atoms): 6 s on 8 vCPUs (AMD EPYC).", "starting structures, relaxed by the learned potential PET-MAD-S 1.6 (75 atoms): 55 s on 4 vCPUs (AMD EPYC).", "r²SCAN+rVV10 relaxations in our DFT code, with searches for lower electronic states, 23 runs (75 to 76 atoms): 356 to 1,198 s each on 16 vCPUs (AMD EPYC).", "a search for resting places and paths, by the learned potential PET-MAD-S 1.6 (76 atoms): 491 s on 8 vCPUs (Intel Xeon).", "r²SCAN+rVV10 climbing elastic band in our DFT code, with a search for lower electronic states at its top, 3 runs (76 atoms): 1,646 to 2,780 s each on 16 vCPUs (AMD EPYC, Intel Xeon).", "single points in our DFT code, with searches for lower electronic states, by r²SCAN+rVV10, rev-vdW-DF2, RPBE, 4 runs (1 to 76 atoms): 143 to 805 s each on 16 vCPUs (AMD EPYC).", "HSE06+rVV10 single point in our DFT code, started from r²SCAN+rVV10's, with searches for lower electronic states, 4 runs (1 to 76 atoms): 25 to 61 s each on one H200.", "single points in our DFT code, with searches for lower electronic states, by r²SCAN+rVV10 (75 atoms): 413 s on 16 vCPUs (AMD EPYC).", "r²SCAN+rVV10 relaxation of the solid metal in our DFT code (1 atoms): 8 s on 8 vCPUs (AMD EPYC)."]}